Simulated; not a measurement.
{"formula": "CuGaTeSe", "space_group": "Cc", "property": "band gap under pressure", "method": {"name": "r²SCAN+rVV10, from cells of slightly less and more volume with the shape and atoms relaxed, at 0 K", "program": "dft", "known_error": "In our tests of r²SCAN on nine mostly stiff crystals without moments, the gap's dE/d ln V was on average 1.0 eV from the measured one and its dE/dP 7 meV per GPa, though a soft crystal's error per GPa can be many times that."}, "notes": ["The slopes leave out spin–orbit coupling, which can change them.", "The remaining notes are on the crystal's structure and ground state.", "r²SCAN+rVV10 puts Cu's and Ag's filled d levels too high, so such a compound's gap is typically 0.6 to 1.1 eV too narrow, and can close."], "structure": {"cell": {"a": 8.187, "b": 8.187, "c": 7.025, "beta": 124.99}, "sites": [["Cu", "4a", 0, 0.1385, 0], ["Ga", "4a", 0.0237, 0.3853, 0.499], ["Te", "4a", 0.1331, 0.1194, 0.7498], ["Se", "4a", 0.1416, 0.3727, 0.2491]], "relaxed_in": "r²SCAN+rVV10", "starting_structure": "a calculated one from the Open Quantum Materials Database"}, "values": {"gap_slope_with_pressure_meV_per_GPa": 72.1, "gap_slope_with_log_volume_eV": -4.66, "least_direct_gap_slope_with_log_volume_eV": -4.66, "hydrostatic_bulk_modulus_GPa": 64.7}, "ground_state": {"method": "r²SCAN+rVV10", "program": "dft", "energy_above_hull_meV_per_atom": 14, "band_gap_eV": 0.67, "band_gap_with_spin_orbit_eV": 0.59, "magnetic_order": "none"}, "notes_on_the_results": {"notes": ["With 2% less and more volume (steps of 0.02 in ln V), and the shape and atoms relaxed, the pressure changes by +1.36 and −1.23 GPa, which is a bulk modulus of 64.7 GPa. Each 1% of volume changes a by 0.34%, b by 0.34% and c by 0.32%, and the angles too.", "The r²SCAN+rVV10 gap changes by +95 meV when squeezed and by −92 meV when stretched, so dE/d ln V is −4.66 eV and dE/dP is 72.1 meV per GPa.", "The gap stays direct, so the least direct gap has nearly the same slope."]}, "run_times": {"this_property": ["r²SCAN+rVV10 relaxation in a fixed cell, 7 runs (8 atoms, 200 k-points): from 24 s (1 step) to 69 s (4 steps) on 16 vCPUs (AMD EPYC), summing to 6.1 min.", "r²SCAN+rVV10 single point with band energies, 3 runs (8 atoms, 128 k-points, bands at 59 k-points): 15 to 16 s each on 16 vCPUs (AMD EPYC), summing to 46 s.", "Together these used 1.8 vCPU-hours."]}}